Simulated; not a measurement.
{"film": "silicon-rich hydrogenated amorphous silicon nitride (SiN:H) with 13% H", "guest": "Ca", "method": "Plane-wave PAW DFT in our DFT code, at Γ, in fixed periodic cells with one added atom of the guest. Many starts were proposed by a learned potential, and r²SCAN found every structure here, with a cutoff of 330 eV, coarse grids and a held total spin. Energies are single points at those structures, with a free spin and the program's search for lower electronic states, in r²SCAN, r²SCAN+rVV10 and PBEsol at 570 eV, and in HSE06 and DD-PBE0 at 510 eV. (The cutoffs are smooth, and the program's warnings quote their upper ends, 10% higher.) Another method may prefer another site, spin or path than r²SCAN's. DD-PBE0 is PBE0 with 1/ε∞ of exact exchange, here 0.25. A full shell with a wide gap was tested for a magnetic state only in r²SCAN. There is no spin–orbit coupling, and no thermal or zero-point term. A cell's highest filled and lowest empty Kohn–Sham levels are given where they lie at the guest, shifted for its images, which can put them outside the gap.", "cells": "The film is modelled by 5 periodic cells, with no surface, which were chosen from 12 for a low energy and a wide gap. Each was built from chosen groups, with no dangling bond, by Wooten, Winer and Weaire's bond switching on our own rough springs, at a chosen 2.6 g/cm³, so its chemistry is assumed, and a deposited film has more defects. The learned potential PET-MAD-S 1.6 then relaxed each, with or without a brief anneal, and kept whichever of 50 or more local disturbances lowered it, and r²SCAN+rVV10 relaxed it to zero stress. This record uses 2 of them.", "check_against_measurements": "We found no measured energy of solution or charge level to check these against. Ten ions' bonds in silica, two silicate glasses and As₂Se₃ were a mean of 3.7% from those in X-ray absorption, and mostly too long, which missed our mark of 3%. The measured ions have compensating charges nearby, which these lack, and six are in a glass of another composition.", "known_errors": "Cells scatter by a median 0.14 eV, and in 10 trials another seed's first search moved the stablest energy by a mean of 0.15 eV (each about 6% of a typical one), and at worst by 0.65 eV. In cells four times as large, 9 energies at charge +1 moved by a mean of 0.02 eV (about 1%), 16 at +2 by 0.10 eV (2%), and 10 at higher charges by 0.25 eV (5%), and at worst by 0.53 eV. About a tenth of charged sites have a potential that is centred away from the guest, and can be further off. VASP's r²SCAN, at the same structures, differed from 21 energies of solution by a mean of 0.04 eV (1.5%). A search twice as hard found a site over 0.1 eV lower for 16 of 81 charges, and ended that much higher for 3. Real films have rarer and deeper sites, and other defects, than a few small cells do, and their density may differ.", "film_alone": {"atoms_in_a_cell": {"Si": 52, "N": 56, "H": 16}, "density_g_per_cm3": 2.63, "r²SCAN_permittivity_at_Γ_as_a_median_of_three_cells": {"static": 7.06, "optical": 4.07}, "gap_at_Γ_eV": {"r²SCAN": 2.62, "r²SCAN+rVV10": 2.59, "PBEsol": 2.21, "HSE06": 3.29, "DD-PBE0": 4.03}, "flaws_summed_over_these_cells": {"Si with 3 bonds": 2}}, "definitions": "An energy of solution is that of moving one atom from its own crystal (fcc Ca, relaxed in each semilocal method on a dense mesh), or from the vacuum, to the lowest site found in a cell. Any electrons go to or from the middle of that method's gap. A real contact sets another Fermi level, and each eV higher adds the charge × 1 eV, so a negative energy needn't mean that the metal dissolves. A charge is the whole cell's, and needn't be the guest's oxidation state. Its images are corrected by Kumagai and Oba's scheme. Charges from 0 to +2 were tried. A learned potential relaxed over 100 starts in a cell, in its voids and its bonds, and at each charge r²SCAN relaxed the lowest few and some others. The guest replaces no atom, so a slow reaction with the film could end lower. A charge has values only if r²SCAN leaves no loose electron, hole or spin in the film in at least half of the cells, though the film's own bonds may take up or give a pair of electrons. A level under 0 or over the gap lies in a band. Two of the film's atoms count as bonded up to 0.33 Å over their covalent radii's sum, unless both are Si, Ge, B or P and they share two or more N, O or C neighbours. A bond is listed as broken or made only if their distance also changes by over 0.5 Å, and a metal's contacts with metals, Si or Ge aren't listed.", "stablest_charge_at_mid-gap": {"r²SCAN": "0", "r²SCAN+rVV10": "0", "PBEsol": "0", "HSE06": "0", "DD-PBE0": "0"}, "its_mean_energy_of_solution_eV": {"from_its_crystal": {"r²SCAN": -1.12, "r²SCAN+rVV10": -1.31, "PBEsol": -1.1}, "from_the_free_atom": {"r²SCAN": -3.22, "r²SCAN+rVV10": -3.54, "PBEsol": -3.21, "HSE06": -2.66, "DD-PBE0": -2.67}}, "mean_charge_levels_over_the_valence_edge_eV": {"r²SCAN": {"+2/0": 1.12}, "r²SCAN+rVV10": {"+2/0": 1.12}, "PBEsol": {"+2/0": 0.99}, "HSE06": {"+2/0": 1.57}, "DD-PBE0": {"+2/0": 1.94}}, "methods_agree_on": {"the_stablest_charge": true, "the_sign_from_its_crystal": true, "the_sign_from_the_free_atom": true}, "by_charge": {"0": {"mean_from_its_crystal_eV": {"r²SCAN": -1.12, "r²SCAN+rVV10": -1.31, "PBEsol": -1.1}, "mean_from_the_free_atom_eV": {"r²SCAN": -3.22, "r²SCAN+rVV10": -3.54, "PBEsol": -3.21, "HSE06": -2.66, "DD-PBE0": -2.67}, "r²SCAN_lowest_sites": {"cell 1": {"from_its_crystal_eV": -1.09, "film's_bonds_changed": {"broken": {"Si–N": 2}, "made": {"Si–Si": 1}}, "neighbours_Å": "H 2.25, N 2.34, N 2.35, N 2.56, N 2.67, N 2.86, N 3.05", "cell's_moment_μB": 0, "atoms_within_3.6_Å_of_the_guest_xyz": "H -1.83 1.00 -0.83; N 2.26 -0.33 0.50; N 1.03 2.04 -0.56; N 0.53 -1.16 -2.22; N 0.38 0.89 2.48; N -1.85 -1.80 -1.25; Si 2.14 0.36 2.00; N 0.51 -3.00 -0.21; Si -1.11 -1.39 -2.77; Si -1.21 -3.15 -0.28; Si 1.31 -2.64 -1.67; N 0.32 -1.80 2.91; Si 2.50 1.90 -1.43; Si 0.22 3.44 -0.04; Si -2.58 0.96 -2.11; Si 3.31 -0.79 -0.71; N 2.89 0.26 -1.99"}, "cell 2": {"from_its_crystal_eV": -1.14, "film's_bonds_changed": {"broken": {"Si–N": 1, "Si–H": 1}, "made": {"Si–Si": 1, "Si–H": 1}}, "neighbours_Å": "H 2.04, H 2.05, H 2.22, N 2.50, N 2.58, N 2.77", "cell's_moment_μB": 0, "atoms_within_3.6_Å_of_the_guest_xyz": "H 1.87 0.78 0.20; H 0.14 -0.10 -2.05; H -0.90 -1.98 0.44; N 1.41 -1.49 1.43; N -1.75 0.85 1.70; H 0.20 2.73 -0.32; N -0.81 2.65 -0.10; Si -0.05 -2.45 1.62; H -2.61 0.78 1.16; Si -1.12 2.50 1.58; N 1.73 -2.38 -1.27; Si 2.19 -0.35 2.60; Si 0.88 -0.38 -3.29; Si 2.40 -2.46 0.24; N 0.40 2.56 2.37; Si 3.17 1.65 0.44"}}}, "+2": {"mean_from_its_crystal_eV": {"r²SCAN+rVV10": -0.97, "PBEsol": -0.88}, "mean_from_the_free_atom_eV": {"r²SCAN": -2.85, "r²SCAN+rVV10": -3.2, "PBEsol": -2.99, "HSE06": -2.51, "DD-PBE0": -2.52}, "r²SCAN_lowest_sites": {"cell 1": {"from_its_crystal_eV": -1.04, "charge_correction_in_that_eV": 1.04, "film's_bonds_changed": "none", "neighbours_Å": "H 2.31, N 2.58, N 2.69, N 2.72, N 2.73, N 2.75, N 2.80, Si 2.90, N 2.95, N 2.98", "cell's_moment_μB": 0, "atoms_within_3.6_Å_of_the_guest_xyz": "H -1.42 1.41 -1.17; N -1.50 -1.35 -1.61; N 0.64 1.54 2.11; N 0.70 -1.14 2.37; N 0.85 -2.53 -0.56; N 2.66 -0.04 0.70; N 0.89 -0.71 -2.56; Si 2.15 1.59 1.12; Si -0.87 -2.72 -0.65; N -1.46 -2.37 0.96; N 1.67 2.44 -0.36; Si -0.76 -0.91 -3.12; Si 1.67 -2.17 -2.02; Si 2.46 -1.22 2.06; Si -0.35 -2.55 2.30; Si 0.61 0.28 3.47; Si -2.22 1.43 -2.44"}, "cell 2": {"charge_correction_in_that_eV": 1.05, "film's_bonds_changed": "none", "neighbours_Å": "H 2.30, N 2.40, N 2.76, N 2.78, N 2.79", "cell's_moment_μB": 0, "atoms_within_3.6_Å_of_the_guest_xyz": "H 2.22 -0.60 0.08; N -0.18 2.29 -0.69; H -1.19 2.14 -0.78; N -1.75 -1.98 -0.79; N 0.99 2.01 1.65; N 0.24 -1.19 -2.51; H 1.96 1.88 1.36; Si -1.49 -1.33 -2.40; N -2.11 0.27 -2.34; N 2.27 0.43 -2.25; Si 2.84 -0.89 -1.27; H -0.79 0.31 3.14; Si 0.07 3.21 0.78; Si 0.97 0.22 -3.28; H 1.15 -2.33 2.25"}}}}, "charges_with_no_value": {"+1": "In r²SCAN an electron lies in the film, away from the guest, in most or all of the cells."}, "doubts": ["Some of these results are doubtful; see the notes after them."], "notes_on_the_results": {"doubts": ["No lower charge than the stablest was tried."]}, "run_times": ["the guest's starting places, by geometry alone, 2 runs: 15 s each on 4 vCPUs (AMD EPYC).", "relaxations with a learned potential, and not DFT, 12 runs (125 atoms): 7 to 30 s each on one shared H100.", "relaxations at each charge, in r²SCAN at the searches' cutoff, in our DFT code, 2 runs (125 atoms): 1,121 to 1,777 s each on 8 vCPUs (AMD EPYC 9755, Intel Xeon).", "single points in r²SCAN, then r²SCAN+rVV10, then PBEsol, with the search for lower states, in our DFT code, 6 runs (124 to 125 atoms): 63 to 165 s each on 8 vCPUs (AMD EPYC, AMD EPYC 9755, Intel Xeon).", "single points in HSE06, then DD-PBE0, with the search for lower states, in our DFT code, 2 runs (124 atoms): 13 to 14 s each on one H200.", "single points in HSE06, then DD-PBE0, with the search for lower states, in our DFT code, 4 runs (125 atoms): 13 to 14 s each on one H100.", "relaxations of the film with the guest taken out, in r²SCAN at the searches' cutoff, in our DFT code, 2 runs (124 atoms): 143 to 191 s each on 4 vCPUs (AMD EPYC, AMD EPYC 9755).", "single points in r²SCAN, with the search for lower states, in our DFT code (124 atoms): 54 s on 8 vCPUs (AMD EPYC 9755).", "the free atom in r²SCAN, in our DFT code (1 atoms): 54 s on 8 vCPUs (AMD EPYC).", "the free atom in r²SCAN+rVV10, in our DFT code (1 atoms): 56 s on 8 vCPUs (AMD EPYC).", "the free atom in PBEsol, in our DFT code (1 atoms): 7 s on 8 vCPUs (AMD EPYC).", "the free atom in HSE06, in our DFT code (1 atoms): 33 s on 8 vCPUs (AMD EPYC).", "the free atom in DD-PBE0, in our DFT code (1 atoms): 43 s on 8 vCPUs (AMD EPYC).", "the guest's own crystal, relaxed in r²SCAN, in our DFT code (1 atoms): 35 s on 8 vCPUs (AMD EPYC).", "the guest's own crystal, relaxed in r²SCAN+rVV10, in our DFT code (1 atoms): 47 s on 8 vCPUs (AMD EPYC).", "the guest's own crystal, relaxed in PBEsol, in our DFT code (1 atoms): 14 s on 8 vCPUs (AMD EPYC)."]}